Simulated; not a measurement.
{"formula": "RbCu(CO3)2", "space_group": "R-3", "property": "refractive index and optical absorption", "method": {"name": "r²SCAN by independent particles, moved to HSE06's gap, without excitons, local fields, phonons or spin–orbit coupling", "program": "dft", "known_error": "We have no test on magnets, and in our tests on 54 other crystals with direct gaps over 1.2 eV, it missed the refractive index measured below the gap by 3% on average."}, "notes": ["In a magnet one shift for all transitions is crude, and those within an ion's own shell, which colour many such crystals, are missing. Local fields, which are strong in a molecule or a molecular ion, would lower the index most along its bonds, and can halve the birefringence, though they hardly changed a carbonate's.", "The onsets share the error of HSE06's gap. In our tests on nine magnetic oxides of copper, HSE06's gap was always wider than the measured one, by 1.4 eV on average.", "Coordinates of k are in the reciprocal axes of the conventional cell.", "The remaining notes are on the crystal's structure and ground state.", "r²SCAN can choose the wrong magnetic order, or give one to a crystal that really has none."], "caution": "The crystal's structure or ground state is in some doubt; see the notes after the results.", "values": {"refractive_index_at_long_wavelengths": 2.17, "electronic_permittivity": 4.79, "refractive_index_at_589_nm": 4.17, "refractive_index_at_589_nm_by_polarisation": {"across c": 4.85, "along c": 2.8}, "birefringence_at_long_wavelengths": 0.571, "birefringence_at_589_nm": 2.05, "abbe_number": null, "onset_of_direct_absorption_at_1_per_μm_eV": 2.08, "onset_above_band_gap_eV": 0.04, "onset_of_direct_absorption_at_10_per_μm_eV": 2.1, "direct_absorption_at_589_nm_per_μm": 12, "efficiency_of_an_ideal_solar_cell_0.5_μm_thick_by_direct_absorption_percent": 20.6}, "structure": {"cell": {"a": 4.747, "c": 19.609}, "sites": [["Rb", "3a", 0, 0, 0], ["Cu", "3b", 0, 0, 0.5], ["C", "6c", 0, 0, 0.2224], ["O", "18f", 0.0388, 0.2875, 0.2249]], "relaxed_in": "r²SCAN", "starting_structure": "a calculated one from the Alexandria database"}, "ground_state": {"method": "r²SCAN", "program": "dft", "energy_above_hull_meV_per_atom": 16, "magnetic_order": "ferromagnetic", "kind_of_order_is_decided_in_this_method": false}, "notes_on_the_results": {"notes": ["Every transition is moved up by 0.91 eV, which makes the least direct gap 2.08 eV, as in HSE06. The band gap in HSE06 is 2.04 eV, and without phonons nothing is absorbed between the two.", "The transition across r²SCAN's least direct gap, at the zone-boundary point k = (0, 0.5, 1), is weak: its Kane energy 2|p|²/m is 0.38 eV, as a mean over polarisations (0.57 across c and 0.00 along c). No transition at that point up to 3.0 eV higher has a mean Kane energy of 1 eV. But absorption is strong just above that gap, so the transition across the least direct gap doesn't describe the edge.", "The polarisations' onsets lie close together: their spread, from where one reaches 1 per μm to where all do, is 0.03 eV.", "Up to 9 eV, the mean ε₂, smoothed by 0.1 eV, has 5 peaks, of which the lowest in energy and the most prominent are 11 at 2.2 eV, 1.2 at 3.5 eV, 2.0 at 4.1 eV and 3.0 at 8.9 eV.", "Light of 589 nm lies above the direct gap, so the index there is the real part of a complex one, which we haven't tested and which can change fast with the wavelength. The mean index doesn't rise from 656 nm to 486, where it is 2.90 and 2.54, so it has no Abbe number.", "The mean indices, the absorption, its onsets and the efficiency are from n and k averaged over the three principal polarisations, whose permittivities are the eigenvalues of the complex tensor. The electronic permittivity is the mean of those eigenvalues in the static limit, and so needn't be the mean index squared. At 589 nm the three polarisations have indices of 2.80, 4.85 and 4.85, and coefficients 4πk/λ of 0.68, 18 and 18 per μm. Where the polarisations differ much, a real film or powder can be far from their mean, depending on its grains' size and orientation.", "Sunlight (AM1.5G) offers 13.7 mA/cm² above the band gap of 2.04 eV, of which a film 500 nm thick on a mirror, with no reflection at its front, absorbs 12.9. With only the radiative loss of a perfect absorber with that gap, a film's efficiency would be 20.6%.", "The remaining notes are on the crystal's structure and ground state.", "The magnetic order is undecided, since the lowest states are too close to rank with confidence.", "Without a U, the gap in r²SCAN of a compound with moments on an open d shell can be several times too narrow."]}, "run_times": {"this_property": ["HSE06 single point with band energies (10 atoms, 81 k-points, bands at 5 k-points, spin-polarised): 25 s on 16 vCPUs (Intel Xeon).", "r²SCAN single point with independent-particle optics (10 atoms, 338 k-points, 169-point k-mesh for the optics, 66 bands, k·p interpolation between the k-points, spin-polarised): 15 s on 16 vCPUs (Intel Xeon).", "r²SCAN single point with independent-particle optics (10 atoms, 338 k-points, 1 k-point for the optics, 14 empty bands, spin-polarised): 18 s on 16 vCPUs (Intel Xeon).", "Together these used 15 vCPU-minutes."]}}